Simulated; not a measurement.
{"formula": "TaNiTe5", "space_group": "Cmcm", "property": "Raman spectrum", "method": {"name": "harmonic modes at Γ, from force constants by displacements in r²SCAN+rVV10", "program": "The DFT code, with our own scripts for the modes and their symmetries", "known_error": "In our tests on 8 metals, half of 23 measured Raman lines were met within 2.1%, but three were 13 to 15% off."}, "notes": ["The lines' areas aren't calculated.", "The k-points can move a metal's low modes far: in our tests a denser mesh raised one by half in one metal, and made a large imaginary one real in another.", "The values leave out spin–orbit coupling."], "caution": "Some of these results are doubtful; see the notes after them.", "values": {"lines_allowed_by_symmetry": 18, "strongest_line_cm-1": null, "strongest_line_percent_of_area": null, "strongest_line_efficiency_1e-9_per_cm_per_sr": null, "total_efficiency_1e-9_per_cm_per_sr": null, "lines": [{"frequency_cm-1": 35, "symmetry": "Ag", "kinetic_energy_and_motion": "Te 65%, Ta 35%"}, {"frequency_cm-1": 44, "symmetry": "B1g", "kinetic_energy_and_motion": "Te 69%, Ta 31%"}, {"frequency_cm-1": 60, "symmetry": "B3g", "kinetic_energy_and_motion": "Te 84%, Ta 16%"}, {"frequency_cm-1": 88, "symmetry": "B3g", "kinetic_energy_and_motion": "Te 85%"}, {"frequency_cm-1": 92, "symmetry": "B2g", "kinetic_energy_and_motion": "Te 100%"}, {"frequency_cm-1": 98, "symmetry": "B3g", "kinetic_energy_and_motion": "Te 96%"}, {"frequency_cm-1": 100, "symmetry": "B2g", "kinetic_energy_and_motion": "Te 100%"}, {"frequency_cm-1": 100, "symmetry": "B1g", "kinetic_energy_and_motion": "Te 100%"}, {"frequency_cm-1": 109, "symmetry": "Ag", "kinetic_energy_and_motion": "Te 95%"}, {"frequency_cm-1": 111, "symmetry": "B1g", "kinetic_energy_and_motion": "Te 100%"}, {"frequency_cm-1": 113, "symmetry": "Ag", "kinetic_energy_and_motion": "Te 99%"}, {"frequency_cm-1": 118, "symmetry": "B3g", "kinetic_energy_and_motion": "Te 99%"}, {"frequency_cm-1": 136, "symmetry": "B3g", "kinetic_energy_and_motion": "Te 99%"}, {"frequency_cm-1": 143, "symmetry": "Ag", "kinetic_energy_and_motion": "Te 99%"}, {"frequency_cm-1": 153, "symmetry": "Ag", "kinetic_energy_and_motion": "Te 99%"}, {"frequency_cm-1": 159, "symmetry": "B1g", "kinetic_energy_and_motion": "Ta 69%, Te 31%"}, {"frequency_cm-1": 185, "symmetry": "B3g", "kinetic_energy_and_motion": "Ta 64%, Te 36%"}, {"frequency_cm-1": 192, "symmetry": "Ag", "kinetic_energy_and_motion": "Ta 58%, Te 42%"}], "optical_modes_by_where_symmetry_allows_them": {"Raman": "6Ag + 4B1g + 2B2g + 6B3g", "infrared": "7B1u + 7B2u + 4B3u", "neither Raman nor infrared": "3Au"}}, "structure": {"cell": {"a": 3.682, "b": 13.438, "c": 15.102}, "sites": [["Ni", "4a", 0, 0, 0], ["Ta", "4c", 0, 0.4884, 0.25], ["Te", "4c", 0, 0.8298, 0.25], ["Te", "8f", 0, 0.0993, 0.1446], ["Te", "8f", 0, 0.3957, 0.0741]], "relaxed_in": "r²SCAN+rVV10", "starting_structure": "a calculated one from the Materials Project"}, "ground_state": {"method": "r²SCAN+rVV10", "program": "dft", "energy_above_hull_meV_per_atom": 0, "magnetic_order": "none"}, "notes_on_the_results": {"notes": ["In r²SCAN+rVV10 the crystal has no gap, so any laser would be in resonance.", "A separate calculation of its harmonic spectrum, by frozen waves, found no imaginary mode at its own wavevectors."]}, "run_times": {"this_property": ["r²SCAN+rVV10 finite-difference Γ-point phonons with their ground state (14 atoms, 324 k-points): 21 min on 16 vCPUs (Intel Xeon)."]}}